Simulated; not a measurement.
{"formula": "La3YO6", "space_group": "R-3", "property": "point defect", "of": {"defect": "Zr on La's site"}, "method": {"name": "DD-RSH-CAM supercell at one k-point, with the atoms held where r²SCAN left them after a search in PBEsol, and corrected for its size", "program": "VASP 6.6.1, with our DFT code for the band gap and the permittivities, and pydefect 0.10.1 for the correction", "known_error": "Seventeen donors' levels were 0.19 eV from measured ones on average, but the six deeper than 0.1 eV were 0.4 off and the worst 1.7."}, "notes": ["Charges from +1 to −1 were calculated, in a supercell of 60 atoms whose images lie 10.1 Å apart. There, at one mean-value k-point, away from Γ, VASP relaxed eleven defect structures with PBEsol, and then, with r²SCAN, the best at each charge that the defect held. A relaxation stops, often at its first step in the second functional, once it is predicted to gain under 4 meV more in the first or 8 meV in the second, and that gain is counted. One that runs out of steps may have up to 50 meV left. The size correction (after Kumagai and Oba) uses a static permittivity of 14.9 to 16.6 by axis.", "VASP then ran DD-RSH-CAM on four of the defect's structures and on the perfect cell, with the atoms held. Those are the states that were stable in r²SCAN or might become so, with any other spin that lay lowest in PBEsol but that neither of the two could hold, and the hybrid hasn't tested any other charge. The valence-band top is the perfect cell's highest level, moved by r²SCAN's step from its k-point to the true top, and the gap of 6.7 eV is DD-RSH-CAM's by our DFT code. DD-RSH-CAM's share of exact exchange falls from 100% at short range to 25% at long range, which is the inverse of the crystal's electronic permittivity, and is half way between at 0.4 Å.", "Where Zr has a partly filled d or f shell, its levels are less sure, since its structures and spins come from semilocal functionals, and a hybrid too can misplace such a shell. Much of the conduction-band bottom lies on La, whose 4f levels r²SCAN misplaces, so the defect's levels are less sure than usual.", "Each charge's spin was chosen at a k-point that splits degenerate levels, and in PBEsol unless another came close there, so a higher one may be the true one. Only the nearest neighbours are listed, so longer bonds may be left out.", "In our tests on nine oxides of Zn, Cd or main-group metals, DD-RSH-CAM's gap was always wider than the measured one, by 0.7 eV on average. So this gap may be too wide, and levels may lie nearer one edge or both than is given.", "The remaining notes are on the crystal's structure and ground state.", "The gap in r²SCAN is typically 20 to 30% too narrow, by our tests."], "caution": "The crystal's structure or ground state is in some doubt; see the notes after the results.", "structure": {"cell": {"a": 10.145, "c": 11.787}, "sites": [["La", "18f", 0.0384, 0.2661, 0.2089], ["Y", "3a", 0, 0, 0], ["Y", "3b", 0, 0, 0.5], ["O", "18f", 0.0274, 0.1845, 0.8776], ["O", "18f", 0.0303, 0.2121, 0.4056]], "relaxed_in": "r²SCAN", "starting_structure": "a calculated one from the Alexandria database"}, "values": {"host_band_gap_eV": 6.7, "stable_charges": [1, -1], "further_charges_may_be_stable": true, "transition_levels": [{"charges": "+1/-1", "above_valence_band_eV": 6.09, "below_conduction_band_eV": 0.61}]}, "ground_state": {"method": "r²SCAN", "program": "our DFT code", "energy_above_hull_meV_per_atom": 4, "magnetic_order": "none"}, "notes_on_the_results": {"notes": ["As the Fermi level rises through the gap, the defect's charge goes from +1 to −1. (+1/−1) lies 6.09 eV above the valence-band top and 0.61 eV below the conduction-band bottom. It takes more than one electron at once, but there the charge 0 lies 0.07 eV higher, so near that a negative U isn't shown.", "Counting from the valence-band top, the study from r²SCAN's energies, in HSE06's gap of 5.4 eV, has (+1/0) at 4.94 eV; (0/−1) unsettled at 5.25 eV. That puts (+1/0) 0.45 eV below HSE06's conduction-band bottom. That study's energy at a charge of 0 isn't plain r²SCAN's, whose self-interaction tends to spread a carrier. The trapped electron's energy is taken from its orbital, as calculated in the same structure without that carrier.", "At a charge of +1, it has 6 O at 2.07 to 2.25 Å, where La had 6 O at 2.37 to 2.52 Å. At a charge of −1, it has 5 O at 2.09 to 2.32 Å, where La had 6 O at 2.37 to 2.52 Å (of which 1 O is now 3.50 Å away), and lies 0.5 Å off the site.", "With self-interaction taken out, the study in r²SCAN traps an electron 0.45 eV from the conduction-band bottom, at a charge of 0. Methods can differ by half an eV or more on such a carrier, even on one structure.", "The remaining notes are on the crystal's structure and ground state.", "Learned potentials relaxed some other structures of this formula and put them higher, and DFT didn't calculate them, so one may still be lower."]}, "run_times": {"this_property": ["Our DFT code, r²SCAN DFPT permittivity and Born charges with their ground state (20 atoms, 32 k-points, further k-points of its own for the field's response): 14 s on 16 vCPUs (AMD EPYC).", "Our DFT code, RPA@r²SCAN dielectric matrix at one q-point with its ground state (20 atoms, 4 k-points, 1,461 empty bands, 150 eV screening cutoff): 40 s on 16 vCPUs (Intel Xeon).", "Our DFT code, DD-RSH-CAM single point (20 atoms, 3×3×3 k-mesh): 41 s on 16 vCPUs (AMD EPYC).", "Our DFT code, DD-RSH-CAM's screened stand-in single point with band energies (20 atoms, 3×3×3 k-mesh, bands at 1 k-point): 72 s on 16 vCPUs (AMD EPYC).", "Our DFT code, r²SCAN single point (20 atoms, 32 k-points): 11 s on 4 vCPUs (Intel Xeon 6975P-C).", "Our DFT code, HSE06 single point with band energies (20 atoms, 3×3×3 k-mesh, bands at 1 k-point): 72 s on 16 vCPUs (AMD EPYC).", "Our DFT code, r²SCAN single point with band energies (20 atoms, 54 k-points, bands at 4 k-points): 6 s on 16 vCPUs (AMD EPYC).", "Our DFT code, r²SCAN DFPT Γ-point phonons, permittivity and Born charges with their ground state (20 atoms, 32 k-points, further k-points of its own for the field's response): 32 s on 16 vCPUs (AMD EPYC).", "pydefect, finite-size charge corrections, 20 runs: 2 to 3 s each on 4 vCPUs (AMD EPYC), summing to 45 s.", "Its runs, timed or not, include those on the perfect crystal, and the semilocal search for the defect's structures."]}}